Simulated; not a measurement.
{"film": "amorphous Ga–Zn oxide (Ga:Zn = 1:1)", "defect": "an oxygen vacancy", "method": "Plane-wave PAW DFT in VASP 6.6.1, with the potentials In_d, Ga_d_GW, Zn, O and H, at 450 eV, in a periodic amorphous cell of about 72 metal atoms, made self-consistent at the one k-point (¼, ¼, ¼). Each run begins with a rough one in PBEsol, which in a charged cell gives a BRMIX warning, as it starts from neutral atoms. Every run is a single point at a structure that r²SCAN relaxed in our DFT code, in a cell that a learned potential had quenched. A defect's structure is a minimum from a search about one site. It needn't be the lowest there, nor its charge the stable one. The cell has one defect for about 100 O, and a uniform background cancels any charge. Its O are matched to the perfect film's by the least movement, which also names any vacant site, and a distance from the defect is from the nearest of that site and its H. r²SCAN and LAK are meta-GGAs, and HSE06 is a screened hybrid. A quadrupole coupling, as NMR sees it, is C_Q = eQV_zz/h, where V_zz is the largest principal value in size of the electric field gradient at the nucleus, with the atoms at rest and no spin. η is that tensor's asymmetry, from 0 to 1, and near 1 the sign of C_Q means little. Q is 2.85783 for ²H, −25.58 for ¹⁷O, 772 for ¹¹⁵In, 107 for ⁷¹Ga and 122 for ⁶⁷Zn, in mb (Pyykkö, Mol. Phys. 116, 1328, 2018), the last good to 8%. The cores are frozen, so their polarisation is left out. The atoms described are any H, any hydroxyl's O, the nearest metal to any H on metal and, where electrons are trapped, the nearby metal or pair of metals whose spheres gain most s electrons in r²SCAN. Beside an H, those must also match the metals that hold the electrons in our DFT code. If that leaves no O or no metal, the most changed one is added, which is that within 4 Å whose 1s level the defect moves most, up or down. In, Ga and Zn count as bonded to O within 2.65, 2.35 and 2.5 Å, and to H within 2.45, 2.2 and 2.25, and H to O within 1.3.", "film's_making": "The film is modelled by 8 cubic, periodic and stoichiometric cells of 162 atoms, with no surface and no hydrogen of their own. A learned potential cooled each from a melt, at 10 K/ps from 1,900 to 700 K, at no pressure. r²SCAN relaxed the cells to zero pressure, though a cube keeps a shear stress of about 1 GPa, and aged them: it put a vacancy (neutral, and +2) or a proton at each O, or a hydride beside each metal atom, relaxed, undid that and relaxed again, and kept any form that was over 0.04 eV lower with no O–O or metal–metal bond. A wider search can still find lower ones. A sputtered or ALD film isn't made so, and its structure may differ.", "known_errors": "Against PySCF's r²SCAN with all electrons in 11 small molecules, the gradients at In, Ga and Zn were on average 10 to 12% too small with the usual potentials, and 2 to 4% with semicore ones, which free the next s and p shells. With either they were about 4% too small at O, and 3% too large at H. In four cells of amorphous InGaZnO₄, semicore potentials raised In's by 10%, Ga's by 9% and Zn's by 4%. No value here is corrected for that. In five defects' cells with the usual potentials, a cutoff of 600 eV or four k-points moved an element's in r²SCAN by under 1% on average. No larger cell was tried, and no second code has repeated a film.", "lab_check": "Against seven measured couplings of Zn, Ga and O in crystalline oxides and hydroxides, r²SCAN's median miss was 20%, which misses our bar of 15%, LAK's 20% and HSE06's 18%. r²SCAN's were 20 to 26% too small at three Ga, 43% at the one Zn, and up to 17% too large at three O. With semicore potentials, which we tried afterwards, its median miss was 18%. We found none at In or H, or in a film.", "series": "Quadrupole couplings: oxygen vacancies in amorphous Ga–Zn oxide (Ga:Zn = 1:1)", "cell": {"name": "cell 7, site 87", "atoms_with_no_defect": "Ga36 Zn36 O90", "side_Å": 12.69, "film's_density_g/cm³": 5.17}, "charge": "+2", "metals_about_the_vacant_site_in_the_perfect_film": "GaZn2", "atoms_within_4_Å_of_the_defect_or_described_below,_by_their_numbers_in_this_cell,_xyz_in_Å": "the vacant site: 0.00 0.00 0.00; O 103: 0.38 -1.97 0.11; Zn 51: 0.95 -1.18 1.95; Zn 44: -1.88 -0.13 1.71; Ga 22: -0.24 -0.40 -2.75; O 100: -1.44 0.90 -2.35; O 119: 1.55 -0.08 -2.50; O 102: -3.00 0.37 0.10; Ga 4: -0.86 -2.80 -0.90; O 114: -0.81 -1.30 2.71; O 127: 1.95 0.63 2.36; O 139: -0.79 3.22 0.17; O 98: 2.74 -1.59 1.11; O 132: -0.21 -2.22 -2.53; O 121: -1.62 1.63 2.47; Ga 17: 2.08 -2.66 -0.20; Ga 35: 3.27 0.17 1.08; Ga 13: 2.61 1.44 -2.05; Ga 11: -3.18 0.71 -1.73; O 116: -2.60 -2.61 -0.48; O 145: 1.44 2.88 -1.85; O 125: 3.50 1.28 -0.40; Zn 54: 0.99 3.81 -0.20", "about_this_form": ["A wider search in r²SCAN has since found a lower form at this site and charge.", "The film doesn't go back once this defect is undone, so its changes include a lasting rearrangement."], "nuclei": [{"nucleus": "¹⁷O of atom 139", "is": "the most changed O within 4 Å", "neighbours_(and_how_many_O_each_metal_has)": "Ga at 1.80 Å (4 O), Zn at 1.91 Å (4 O), Zn at 1.91 Å (4 O)", "from_the_defect_Å": 3.32, "in_the_perfect_film": "Ga at 1.90 Å (4 O), Zn at 1.98 Å (4 O), Zn at 1.99 Å (4 O), Zn at 2.03 Å (4 O)", "moved_from_there_Å": 0.25, "in_the_perfect_film_in_r²SCAN": {"C_Q_MHz": -2.6, "η": 0.79}, "C_Q_MHz": {"r²SCAN": 5.02, "LAK": 4.64, "HSE06": 5.2}, "η": {"r²SCAN": 0.52, "LAK": 0.54, "HSE06": 0.51}}, {"nucleus": "⁶⁷Zn of atom 44", "is": "the most changed metal within 4 Å", "neighbours": "O at 1.88, 1.94, 2.03 and 2.12 Å; nearest metal Ga at 2.81 Å", "from_the_defect_Å": 2.55, "in_the_perfect_film": "O at 1.85, 1.92, 1.99 and 2.03 Å; nearest metal Ga at 2.81 Å", "moved_from_there_Å": 1.79, "in_the_perfect_film_in_r²SCAN": {"C_Q_MHz": -23.6, "η": 0.77}, "C_Q_MHz": {"r²SCAN": 30.0, "LAK": 30.5, "HSE06": 30.5}, "η": {"r²SCAN": 0.58, "LAK": 0.57, "HSE06": 0.62}}], "other_atoms_within_4_Å": {"columns": "the atom (and its neighbours), its distance from the defect in Å, C_Q in MHz in the perfect film in r²SCAN, the same here in r²SCAN, LAK and HSE06, and η here in r²SCAN", "rows": ["O 103 (Ga2Zn) 2.01 2.64 4.71 4.31 4.92 0.14", "Zn 51 (5 O, was 4 O) 2.47 -18.5 34.1 34.7 34.4 0.79", "Ga 22 (4 O) 2.79 12.6 -19.3 -19.3 -20.2 0.76", "O 100 (Ga3) 2.90 5.57 5.13 4.83 5.29 0.32", "O 119 (Ga3) 2.95 4.98 5.99 5.61 6.19 0.41", "O 102 (Ga2Zn2) 3.03 -3.35 3.34 3.21 3.38 0.86", "Ga 4 (4 O) 3.06 22.0 -18.5 -18.4 -19.4 0.75", "O 114 (GaZn2, was Ga2Zn) 3.11 4.93 5.52 5.14 5.73 0.87", "O 127 (Ga2Zn2, was Ga2Zn) 3.12 4.08 -2.69 -2.56 -2.80 0.73", "O 98 (Ga2Zn) 3.35 -4.37 3.72 3.52 3.81 0.83", "O 132 (Ga2Zn, was Ga3) 3.37 5.23 4.65 4.48 4.77 0.51", "O 121 (Ga2Zn) 3.38 4.22 4.60 4.25 4.80 0.32", "Ga 17 (4 O) 3.38 24.5 12.7 12.7 12.9 0.56", "Ga 35 (4 O) 3.45 14.9 17.2 17.1 17.9 0.56", "Ga 13 (4 O) 3.62 -13.5 -14.9 -14.9 -15.6 0.61", "Ga 11 (4 O) 3.69 -19.1 -11.2 -11.3 -11.8 0.33", "O 116 (GaZn2) 3.71 4.43 4.33 3.93 4.52 0.83", "O 145 (Ga2Zn) 3.72 5.32 5.49 5.09 5.71 0.45", "O 125 (Ga2Zn) 3.75 6.23 6.10 5.74 6.28 0.49", "Zn 54 (4 O) 3.94 -7.6 16.6 16.7 16.9 0.07"]}, "run_times": ["r²SCAN ground state, with core levels and field gradients, in VASP, 2 runs (161 to 162 atoms): 645 to 821 s each on 16 vCPUs (AMD EPYC).", "LAK ground state, with core levels and field gradients, in VASP (161 atoms): 658 s on 16 vCPUs (AMD EPYC).", "HSE06 ground state, with core levels and field gradients, in VASP (161 atoms): 4,141 s on 16 vCPUs (AMD EPYC)."]}